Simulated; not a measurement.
{"material": "Ta₂Co on diamond(001)", "family": "contacts to diamond", "design": {"semiconductor": "diamond", "face": "(001)", "contact": "Ta2Co", "termination": null}, "name": "Ta₂Co on diamond(001)", "semiconductor": "diamond", "semiconductor_face": "(001)", "contact": "Ta2Co", "contact_structure": "relaxed from COD 1524529", "contact_space_group": "I4/mcm", "spin": "none, so any magnetic order is left out", "terminating_element": null, "segregated_element": null, "method": "Periodic cells of alternating semiconductor and contact, each with two interfaces and its own orientation of the contact, which takes the strain. The learned potential PET-MAD chose each cell's endings and arrangement. Our DFT code then relaxed all but the semiconductor's middle in r²SCAN (PAW, 480 eV). A barrier joins r²SCAN's Fermi level to the bulk's HSE06 band edges through the electrostatic potential in that middle, with spin–orbit coupling in the valence edge. It and the interface energy are means of the cell's two interfaces. The interface energy is against the bulk semiconductor and the strained contact, whose strain energy is the learned potential's, at the chemical potentials given, which are in the middle of any range that is left free, and against the pure element for any added atoms. That with no reservoir has each cell at the potentials that favour it least, of those that the two crystals allow. A relaxation has settled once its forces are under 0.12 eV/Å and the next step promises under 0.03 eV, or once they are under 0.35 eV/Å and two steps have gained under 0.03 eV.", "check_against_measurements": {"summary": "This method failed its comparison with measurements on such contacts. Against published hole barriers of 38 contacts on bare or terminated diamond, it was 0.62 eV off (root mean square), and 0.31 eV too high on average. The difference between two contacts or terminations was 0.66 eV off, which ties with the 0.67 eV of predicting none. Compounds and interface energies are unchecked. That comparison came before terminated faces were made to keep their order, and a rerun of most of those cases was no better. The calculated gap is 5.30 eV, against a measured 5.47 (as quoted by Baumann and Nemanich, Journal of Applied Physics 83, 2072, 1998). So these values are this method's, and aren't known to be a real contact's.", "properties": {}}, "notes": ["every interface is clean and at 0 K; the search lets the outer 3 to 4 Å of each crystal mix, which for a reactive metal can take up most or all of the contact, as that may be only 11 Å thick", "the search is short and can miss the lowest arrangement, and the barriers have no image lowering or band bending", "the k-mesh is shifted to leave out the zone's centre, so states at a band's very edge aren't sampled; a negative barrier means that the Fermi level lies in the band, and its size is rough", "VASP supplied the band edges' small steps from the k-mesh to the true extrema, and the spin–orbit shift"], "electron_barrier_eV": 4.19, "hole_barrier_eV": 1.11, "hse06_band_gap_eV": 5.3, "interface_energy_J_per_m2": 3.5, "interface_energy_with_no_reservoir_J_per_m2": 3.52, "values_are": "means over the cells", "cells_without_a_result": 0, "barrier_standard_error_eV": 0.1, "barrier_standard_error_is": "from the 0.14 eV by which such a contact's cells usually scatter", "chemical_potentials_against_the_elements_eV": {"C": 0.0, "Ta": -0.14, "Co": -0.28}, "cells": [{"contact_face": "(310)", "contact_strains_percent": [4.8, 1.4], "area_angstrom2": 50.7, "formula": "C142Co14Ta28", "electron_barrier_eV": 4.21, "hole_barrier_eV": 1.08, "interface_energy_J_per_m2": 3.35, "k_mesh": [6, 4, 1], "largest_force_eV_per_angstrom": 0.19, "relaxation_settled": true, "thickest_mixed_layer_angstrom": 0.0, "contact_atoms": 42, "contact_atoms_over_3.6_angstrom_from_the_semiconductors": 22, "structure_from_the_learned_potential": {"lattice_angstrom": [[-5.035, 0.0, 0.0], [-2.518, -10.071, 0.0], [1.268, -4.707, 29.26]], "species": ["Ta", "Ta", "Co", "Co", "Ta", "Ta", "Ta", "Ta", "Co", "Co", "Ta", "Ta", "C", "C", "C", "C", "C", "C", "C", "C", "C", "C", "C", "C", "C", "C", "C", "C", "C", "C", "C", "C", "C", "C", "C", "C", "C", "C", "C", "C", "C", "C", "C", "C", "C", "C", "C", "C", "C", "C", "C", "C", "C", "C", "C", "C", "C", "C", "C", "C", "C", "C", "C", "C", "C", "C", "C", "C", "C", "C", "C", "C", "C", "C", "C", "C", "C", "C", "C", "C", "C", "C", "C", "C", "C", "C", "C", "C", "C", "C", "C", "C", "C", "C", "C", "C", "C", "C", "C", "C", "C", "C", "C", "C", "C", "C", "C", "C", "C", "C", "C", "C", "C", "C", "C", "C", "C", "C", "C", "C", "C", "C", "C", "C", "C", "C", "C", "C", "C", "C", "C", "C", "C", "C", "C", "C", "C", "C", "C", "C", "C", "C", "C", "C", "C", "C", "C", "C", "C", "C", "C", "C", "C", "C", "Ta", "Ta", "Co", "Co", "Ta", "Ta", "Ta", "Ta", "Co", "Co", "Ta", "Ta", "Ta", "Ta", "Co", "Co", "Ta", "Ta", "Ta", "Ta", "Co", "Co", "Ta", "Ta", "Ta", "Ta", "Co", "Co", "Ta", "Ta"], "cartesian_positions_angstrom": [[-2.503, -9.553, -11.655], [-2.473, -6.287, -11.633], [-1.251, -1.919, -11.314], [-3.753, -1.922, -11.314], [-5.009, -4.388, -11.076], [-4.997, -7.702, -10.952], [-2.515, -0.116, -9.791], [-2.481, -3.531, -9.737], [-3.773, -5.849, -9.445], [-6.243, -5.935, -9.398], [-5.024, -1.616, -9.237], [-2.54, -8.34, -9.145], [-4.943, -7.28, -8.698], [-1.214, -0.004, -8.08], [-6.332, -10.046, -8.068], [-3.754, -4.616, -7.912], [-1.265, -4.653, -7.897], [-3.748, -2.984, -7.898], [-1.266, -2.995, -7.897], [-2.507, -0.013, -7.229], [-4.582, -7.496, -7.199], [-0.001, -0.02, -7.182], [-5.015, -4.931, -7.105], [-5.03, -2.63, -7.084], [-2.914, -7.54, -7.096], [-2.519, -4.95, -7.066], [-2.509, -2.628, -7.072], [-4.994, -8.798, -6.328], [-4.969, -6.261, -6.306], [-2.513, -1.292, -6.284], [-2.546, -6.282, -6.278], [-5.033, -1.298, -6.241], [-2.57, -8.782, -6.247], [-5.032, -3.796, -6.105], [-2.508, -3.788, -6.093], [-6.297, -8.779, -5.417], [-6.274, -6.326, -5.412], [-3.772, -1.267, -5.368], [-1.258, -1.269, -5.36], [-3.77, -6.248, -5.33], [-3.79, -8.838, -5.34], [-1.255, -3.784, -5.263], [-3.772, -3.775, -5.262], [-6.287, -7.557, -4.482], [-3.77, 0.01, -4.486], [-1.266, -0.009, -4.452], [-3.783, -7.548, -4.453], [-6.295, -5.059, -4.444], [-1.257, -2.515, -4.431], [-3.775, -2.506, -4.433], [-3.777, -5.036, -4.411], [-5.036, -10.071, -3.561], [-5.036, -7.553, -3.561], [-5.036, -5.036, -3.561], [-2.518, -10.071, -3.561], [-2.518, -7.553, -3.561], [-2.518, -5.036, -3.561], [-2.518, -2.518, -3.561], [-5.036, -2.518, -3.561], [-5.036, -8.812, -2.67], [-5.036, -6.294, -2.67], [-5.036, -3.777, -2.67], [-2.518, -8.812, -2.67], [-2.518, -6.294, -2.67], [-2.518, -3.777, -2.67], [-2.518, -1.259, -2.67], [-5.036, -1.259, -2.67], [-1.259, -1.259, -1.78], [-3.777, -8.812, -1.78], [-3.777, -6.294, -1.78], [-3.777, -1.259, -1.78], [-6.294, -8.812, -1.78], [-6.294, -6.294, -1.78], [-1.259, -3.777, -1.78], [-3.777, -3.777, -1.78], [-3.777, -10.071, -0.89], [-3.777, -7.553, -0.89], [-3.777, -5.036, -0.89], [-3.777, 0.0, -0.89], [-6.294, -7.553, -0.89], [-6.294, -5.036, -0.89], [-1.259, -2.518, -0.89], [-3.777, -2.518, -0.89], [-5.036, -2.518, 0.0], [-2.518, -10.071, 0.0], [-2.518, -7.553, 0.0], [-2.518, -2.518, 0.0], [-5.036, -10.071, 0.0], [-5.036, -7.553, 0.0], [-5.036, -5.036, 0.0], [-2.518, -5.036, 0.0], [-5.036, -1.259, 0.89], [-2.518, -8.812, 0.89], [-2.518, -6.294, 0.89], [-2.518, -1.259, 0.89], [-5.036, -8.812, 0.89], [-5.036, -6.294, 0.89], [-5.036, -3.777, 0.89], [-2.518, -3.777, 0.89], [-3.777, -3.777, 1.78], [-3.777, -1.259, 1.78], [-6.294, -8.812, 1.78], [-1.259, -3.777, 1.78], [-1.259, -1.259, 1.78], [-3.777, -8.812, 1.78], [-3.777, -6.294, 1.78], [-6.294, -6.294, 1.78], [-3.777, -2.518, 2.67], [-6.294, -10.071, 2.67], [-6.294, -7.553, 2.67], [-1.259, -2.518, 2.67], [-3.777, -10.071, 2.67], [-3.777, -7.553, 2.67], [-3.777, -5.036, 2.67], [-1.259, -5.036, 2.67], [-2.518, -5.036, 3.561], [-2.518, -2.518, 3.561], [-5.036, -10.071, 3.561], [-5.036, -5.036, 3.561], [-5.036, -2.518, 3.561], [-2.518, -10.071, 3.561], [-2.518, -7.553, 3.561], [-5.036, -7.553, 3.561], [-2.519, -8.814, 4.389], [-5.034, -8.81, 4.391], [-2.529, -3.752, 4.444], [-2.518, -6.333, 4.448], [-5.028, -1.249, 4.474], [-2.522, -1.248, 4.476], [-5.036, -3.804, 4.503], [-5.036, -6.281, 4.511], [-6.296, -8.809, 5.218], [-3.778, -8.795, 5.233], [-1.304, -3.797, 5.341], [-1.255, -1.226, 5.358], [-6.328, -6.312, 5.396], [-3.775, -1.236, 5.399], [-3.73, -6.331, 5.412], [-3.736, -3.799, 5.423], [-6.306, -7.643, 6.184], [-6.294, -9.967, 6.191], [-1.652, -5.04, 6.201], [-3.774, -9.97, 6.199], [-3.771, -7.652, 6.216], [-1.263, -2.506, 6.29], [-3.333, -5.1, 6.294], [-3.768, -2.517, 6.327], [-5.047, -9.604, 7.018], [-5.046, -7.944, 7.016], [-2.502, -7.963, 7.028], [-2.499, -9.598, 7.017], [-5.072, -2.55, 7.17], [-2.478, -2.518, 7.185], [-3.684, -5.293, 7.807], [-1.284, -4.247, 8.245], [-1.249, -0.91, 8.356], [-4.993, -6.649, 8.512], [-2.52, -6.736, 8.562], [-6.262, -9.057, 8.854], [-3.777, -2.415, 8.898], [-3.74, -4.896, 10.067], [-3.755, -8.203, 10.191], [-2.511, -0.607, 10.428], [-5.01, -0.602, 10.428], [-6.251, -6.313, 10.751], [-1.24, -3.036, 10.766], [-6.27, -8.922, 11.992], [-3.756, -2.263, 12.022], [-2.494, -4.621, 12.331], [-5.005, -4.622, 12.33], [-3.747, -6.958, 12.617], [-1.234, -0.313, 12.624], [-1.233, -2.898, 13.855], [-6.266, -6.298, 13.881], [-4.998, -8.652, 14.188], [-2.495, -8.654, 14.189], [-3.745, -0.932, 14.494], [-3.75, -4.336, 14.519], [-3.747, -6.921, 15.752], [-1.227, -0.273, 15.76], [-5.007, -2.608, 16.037], [-2.482, -2.61, 16.041], [-6.268, -4.966, 16.351], [-6.264, -8.383, 16.389]]}, "structure_relaxed_in_r2scan": {"lattice_angstrom": [[-5.035, 0.0, 0.0], [-2.518, -10.071, 0.0], [1.251, -4.856, 29.216]], "species": ["Ta", "Ta", "Co", "Co", "Ta", "Ta", "Ta", "Ta", "Co", "Co", "Ta", "Ta", "C", "C", "C", "C", "C", "C", "C", "C", "C", "C", "C", "C", "C", "C", "C", "C", "C", "C", "C", "C", "C", "C", "C", "C", "C", "C", "C", "C", "C", "C", "C", "C", "C", "C", "C", "C", "C", "C", "C", "C", "C", "C", "C", "C", "C", "C", "C", "C", "C", "C", "C", "C", "C", "C", "C", "C", "C", "C", "C", "C", "C", "C", "C", "C", "C", "C", "C", "C", "C", "C", "C", "C", "C", "C", "C", "C", "C", "C", "C", "C", "C", "C", "C", "C", "C", "C", "C", "C", "C", "C", "C", "C", "C", "C", "C", "C", "C", "C", "C", "C", "C", "C", "C", "C", "C", "C", "C", "C", "C", "C", "C", "C", "C", "C", "C", "C", "C", "C", "C", "C", "C", "C", "C", "C", "C", "C", "C", "C", "C", "C", "C", "C", "C", "C", "C", "C", "C", "C", "C", "C", "C", "C", "Ta", "Ta", "Co", "Co", "Ta", "Ta", "Ta", "Ta", "Co", "Co", "Ta", "Ta", "Ta", "Ta", "Co", "Co", "Ta", "Ta", "Ta", "Ta", "Co", "Co", "Ta", "Ta", "Ta", "Ta", "Co", "Co", "Ta", "Ta"], "cartesian_positions_angstrom": [[-2.46, -9.511, -11.632], [-2.453, -6.181, -11.673], [-1.209, -1.86, -11.291], [-3.706, -1.852, -11.292], [-4.962, -4.322, -11.105], [-4.95, -7.593, -11.001], [-2.468, 0.02, -9.769], [-2.448, -3.582, -9.734], [-3.752, -5.888, -9.44], [-6.247, -5.89, -9.456], [-4.995, -1.523, -9.218], [-2.367, -8.169, -9.194], [-5.065, -7.36, -8.698], [-1.217, -0.027, -8.057], [-6.303, -10.046, -8.041], [-3.76, -4.621, -7.911], [-1.253, -4.665, -7.898], [-3.755, -2.968, -7.916], [-1.254, -2.964, -7.912], [-2.5, -0.01, -7.198], [-4.599, -7.509, -7.19], [0.003, -0.003, -7.152], [-5.018, -4.932, -7.092], [-5.027, -2.626, -7.077], [-2.921, -7.55, -7.11], [-2.514, -4.957, -7.07], [-2.508, -2.613, -7.088], [-4.999, -8.796, -6.308], [-4.988, -6.265, -6.295], [-2.51, -1.287, -6.282], [-2.555, -6.284, -6.284], [-5.033, -1.289, -6.248], [-2.568, -8.792, -6.244], [-5.026, -3.787, -6.103], [-2.51, -3.782, -6.107], [-6.295, -8.783, -5.411], [-6.292, -6.32, -5.41], [-3.769, -1.266, -5.367], [-1.261, -1.275, -5.358], [-3.774, -6.253, -5.334], [-3.789, -8.839, -5.336], [-1.251, -3.778, -5.268], [-3.77, -3.774, -5.262], [-6.292, -7.554, -4.484], [-3.772, 0.008, -4.483], [-1.266, -0.01, -4.453], [-3.78, -7.549, -4.457], [-6.292, -5.055, -4.451], [-1.26, -2.514, -4.43], [-3.773, -2.506, -4.433], [-3.777, -5.036, -4.418], [-5.036, -10.071, -3.561], [-5.036, -7.553, -3.561], [-5.036, -5.036, -3.561], [-2.518, -10.071, -3.561], [-2.518, -7.553, -3.561], [-2.518, -5.036, -3.561], [-2.518, -2.518, -3.561], [-5.036, -2.518, -3.561], [-5.036, -8.812, -2.67], [-5.036, -6.294, -2.67], [-5.036, -3.777, -2.67], [-2.518, -8.812, -2.67], [-2.518, -6.294, -2.67], [-2.518, -3.777, -2.67], [-2.518, -1.259, -2.67], [-5.036, -1.259, -2.67], [-1.259, -1.259, -1.78], [-3.777, -8.812, -1.78], [-3.777, -6.294, -1.78], [-3.777, -1.259, -1.78], [-6.294, -8.812, -1.78], [-6.294, -6.294, -1.78], [-1.259, -3.777, -1.78], [-3.777, -3.777, -1.78], [-3.777, -10.071, -0.89], [-3.777, -7.553, -0.89], [-3.777, -5.036, -0.89], [-3.777, 0.0, -0.89], [-6.294, -7.553, -0.89], [-6.294, -5.036, -0.89], [-1.259, -2.518, -0.89], [-3.777, -2.518, -0.89], [-5.036, -2.518, 0.0], [-2.518, -10.071, 0.0], [-2.518, -7.553, 0.0], [-2.518, -2.518, 0.0], [-5.036, -10.071, 0.0], [-5.036, -7.553, 0.0], [-5.036, -5.036, 0.0], [-2.518, -5.036, 0.0], [-5.036, -1.259, 0.89], [-2.518, -8.812, 0.89], [-2.518, -6.294, 0.89], [-2.518, -1.259, 0.89], [-5.036, -8.812, 0.89], [-5.036, -6.294, 0.89], [-5.036, -3.777, 0.89], [-2.518, -3.777, 0.89], [-3.777, -3.777, 1.78], [-3.777, -1.259, 1.78], [-6.294, -8.812, 1.78], [-1.259, -3.777, 1.78], [-1.259, -1.259, 1.78], [-3.777, -8.812, 1.78], [-3.777, -6.294, 1.78], [-6.294, -6.294, 1.78], [-3.777, -2.518, 2.67], [-6.294, -10.071, 2.67], [-6.294, -7.553, 2.67], [-1.259, -2.518, 2.67], [-3.777, -10.071, 2.67], [-3.777, -7.553, 2.67], [-3.777, -5.036, 2.67], [-1.259, -5.036, 2.67], [-2.518, -5.036, 3.561], [-2.518, -2.518, 3.561], [-5.036, -10.071, 3.561], [-5.036, -5.036, 3.561], [-5.036, -2.518, 3.561], [-2.518, -10.071, 3.561], [-2.518, -7.553, 3.561], [-5.036, -7.553, 3.561], [-2.514, -8.815, 4.389], [-5.031, -8.813, 4.391], [-2.527, -3.753, 4.441], [-2.517, -6.33, 4.451], [-5.027, -1.248, 4.474], [-2.52, -1.246, 4.474], [-5.039, -3.806, 4.502], [-5.035, -6.275, 4.515], [-6.289, -8.806, 5.23], [-3.769, -8.798, 5.224], [-1.306, -3.797, 5.342], [-1.255, -1.233, 5.36], [-6.332, -6.302, 5.396], [-3.771, -1.236, 5.395], [-3.731, -6.319, 5.407], [-3.742, -3.796, 5.404], [-6.296, -7.628, 6.189], [-6.287, -9.978, 6.206], [-1.658, -5.033, 6.215], [-3.77, -9.962, 6.192], [-3.766, -7.653, 6.209], [-1.256, -2.52, 6.257], [-3.34, -5.076, 6.296], [-3.763, -2.516, 6.301], [-5.033, -9.627, 7.031], [-5.034, -7.917, 7.016], [-2.508, -7.962, 7.028], [-2.499, -9.62, 7.033], [-5.047, -2.546, 7.15], [-2.479, -2.5, 7.162], [-3.787, -5.226, 7.811], [-1.154, -4.41, 8.306], [-1.226, -0.997, 8.33], [-4.988, -6.688, 8.568], [-2.495, -6.703, 8.56], [-6.232, -9.003, 8.85], [-3.736, -2.539, 8.877], [-3.703, -4.991, 10.113], [-3.718, -8.261, 10.218], [-2.476, -0.65, 10.403], [-4.974, -0.661, 10.403], [-6.237, -6.4, 10.786], [-1.208, -3.076, 10.74], [-6.245, -8.983, 11.952], [-3.718, -2.333, 11.978], [-2.458, -4.702, 12.341], [-4.988, -4.684, 12.334], [-3.723, -7.035, 12.625], [-1.209, -0.367, 12.614], [-1.211, -2.962, 13.816], [-6.24, -6.362, 13.916], [-4.982, -8.719, 14.162], [-2.465, -8.714, 14.167], [-3.722, -0.999, 14.409], [-3.73, -4.394, 14.512], [-3.728, -6.992, 15.713], [-1.203, -0.329, 15.703], [-4.976, -2.666, 15.986], [-2.471, -2.677, 15.998], [-6.235, -5.032, 16.348], [-6.248, -8.45, 16.376]]}}, {"contact_face": "(101)", "contact_strains_percent": [4.8, 1.4], "area_angstrom2": 50.7, "formula": "C162Co17Ta32", "electron_barrier_eV": 4.16, "hole_barrier_eV": 1.13, "interface_energy_J_per_m2": 3.65, "k_mesh": [6, 4, 1], "largest_force_eV_per_angstrom": 0.314, "relaxation_settled": true, "thickest_mixed_layer_angstrom": 0.2, "contact_atoms": 49, "contact_atoms_over_3.6_angstrom_from_the_semiconductors": 32, "structure_from_the_learned_potential": {"lattice_angstrom": [[-5.035, 0.0, 0.0], [-2.518, -10.071, 0.0], [-0.034, 1.565, 33.521]], "species": ["Ta", "Ta", "Co", "Co", "Ta", "Ta", "Ta", "Ta", "Co", "Ta", "Co", "C", "Ta", "C", "C", "C", "C", "C", "C", "C", "C", "C", "C", "C", "C", "C", "C", "C", "C", "C", "C", "C", "C", "C", "C", "C", "C", "C", "C", "C", "C", "C", "C", "C", "C", "C", "C", "C", "C", "C", "C", "C", "C", "C", "C", "C", "C", "C", "C", "C", "C", "C", "C", "C", "C", "C", "C", "C", "C", "C", "C", "C", "C", "C", "C", "C", "C", "C", "C", "C", "C", "C", "C", "C", "C", "C", "C", "C", "C", "C", "C", "C", "C", "C", "C", "C", "C", "C", "C", "C", "C", "C", "C", "C", "C", "C", "C", "C", "C", "C", "C", "C", "C", "C", "C", "C", "C", "C", "C", "C", "C", "C", "C", "C", "C", "C", "C", "C", "C", "C", "C", "C", "C", "C", "C", "C", "C", "C", "C", "C", "C", "C", "C", "C", "C", "C", "C", "C", "C", "C", "C", "C", "C", "C", "C", "C", "C", "C", "C", "C", "C", "C", "C", "C", "C", "C", "C", "C", "C", "C", "C", "C", "C", "Co", "C", "Ta", "Co", "Ta", "Co", "Ta", "Ta", "Ta", "Ta", "Co", "Co", "Ta", "Ta", "Ta", "Ta", "Co", "Co", "Ta", "Ta", "Ta", "Ta", "Co", "Co", "Ta", "Ta", "Ta", "Ta", "Co", "Co", "Ta", "Ta", "Ta", "Ta", "Co", "Co", "Ta", "Ta"], "cartesian_positions_angstrom": [[-5.938, -9.922, -12.014], [-4.7, -4.938, -11.859], [-3.412, -2.531, -11.592], [-4.677, -7.579, -11.507], [-2.137, -6.819, -11.395], [-0.781, -1.858, -11.285], [-3.456, -9.134, -10.05], [-2.062, -4.346, -9.958], [-6.173, -8.73, -9.739], [-3.107, -1.178, -9.515], [-4.363, -3.634, -9.499], [-1.156, -2.401, -9.333], [-4.941, -6.417, -9.259], [-3.782, -5.023, -8.075], [-6.287, -5.052, -8.039], [-3.776, -2.504, -7.995], [-1.248, -2.538, -7.971], [-6.291, -9.641, -7.938], [-3.77, -7.981, -7.951], [-3.792, -9.636, -7.931], [-6.278, -7.963, -7.928], [-2.526, -5.053, -7.211], [-5.036, -5.032, -7.183], [-2.525, -2.533, -7.144], [-5.023, -2.502, -7.139], [-2.514, -7.652, -7.128], [-2.522, -9.962, -7.12], [-5.023, -7.628, -7.095], [-5.032, -9.965, -7.1], [-2.525, -6.326, -6.288], [-5.029, -1.215, -6.26], [-2.513, -1.225, -6.253], [-5.032, -6.308, -6.247], [-2.52, -3.797, -6.24], [-5.034, -3.768, -6.235], [-2.522, -8.808, -6.126], [-5.034, -8.807, -6.118], [-1.255, -1.238, -5.364], [-6.297, -6.297, -5.371], [-3.779, -6.307, -5.362], [-3.778, -3.788, -5.346], [-3.773, -1.241, -5.353], [-1.258, -3.783, -5.362], [-3.776, -8.81, -5.272], [-6.297, -8.808, -5.279], [-3.783, -2.514, -4.46], [-1.258, -2.514, -4.464], [-3.772, -5.042, -4.459], [-1.265, -5.032, -4.461], [-6.293, -7.544, -4.439], [-3.774, -7.55, -4.429], [-3.773, 0.001, -4.432], [-1.258, -0.003, -4.431], [-5.036, -10.071, -3.561], [-5.036, -7.553, -3.561], [-5.036, -5.036, -3.561], [-2.518, -10.071, -3.561], [-2.518, -7.553, -3.561], [-2.518, -5.036, -3.561], [-2.518, -2.518, -3.561], [-5.036, -2.518, -3.561], [-5.036, -8.812, -2.67], [-5.036, -6.294, -2.67], [-5.036, -3.777, -2.67], [-2.518, -8.812, -2.67], [-2.518, -6.294, -2.67], [-2.518, -3.777, -2.67], [-2.518, -1.259, -2.67], [-5.036, -1.259, -2.67], [-1.259, -1.259, -1.78], [-3.777, -8.812, -1.78], [-3.777, -6.294, -1.78], [-3.777, -1.259, -1.78], [-6.294, -8.812, -1.78], [-6.294, -6.294, -1.78], [-1.259, -3.777, -1.78], [-3.777, -3.777, -1.78], [-3.777, -10.071, -0.89], [-3.777, -7.553, -0.89], [-3.777, -5.036, -0.89], [-3.777, 0.0, -0.89], [-6.294, -7.553, -0.89], [-6.294, -5.036, -0.89], [-1.259, -2.518, -0.89], [-3.777, -2.518, -0.89], [-5.036, -2.518, 0.0], [-2.518, -10.071, 0.0], [-2.518, -7.553, 0.0], [-2.518, -2.518, 0.0], [-5.036, -10.071, 0.0], [-5.036, -7.553, 0.0], [-5.036, -5.036, 0.0], [-2.518, -5.036, 0.0], [-5.036, -1.259, 0.89], [-2.518, -8.812, 0.89], [-2.518, -6.294, 0.89], [-2.518, -1.259, 0.89], [-5.036, -8.812, 0.89], [-5.036, -6.294, 0.89], [-5.036, -3.777, 0.89], [-2.518, -3.777, 0.89], [-3.777, -3.777, 1.78], [-3.777, -1.259, 1.78], [-6.294, -8.812, 1.78], [-1.259, -3.777, 1.78], [-1.259, -1.259, 1.78], [-3.777, -8.812, 1.78], [-3.777, -6.294, 1.78], [-6.294, -6.294, 1.78], [-3.777, -2.518, 2.67], [-6.294, -10.071, 2.67], [-6.294, -7.553, 2.67], [-1.259, -2.518, 2.67], [-3.777, -10.071, 2.67], [-3.777, -7.553, 2.67], [-3.777, -5.036, 2.67], [-1.259, -5.036, 2.67], [-2.518, -5.036, 3.561], [-2.518, -2.518, 3.561], [-5.036, -10.071, 3.561], [-5.036, -5.036, 3.561], [-5.036, -2.518, 3.561], [-2.518, -10.071, 3.561], [-2.518, -7.553, 3.561], [-5.036, -7.553, 3.561], [-5.028, -3.758, 4.432], [-5.031, -6.304, 4.437], [-2.511, -6.303, 4.439], [-2.508, -3.768, 4.437], [-2.528, -8.814, 4.468], [-5.043, -8.818, 4.466], [-2.519, -1.258, 4.458], [-5.038, -1.263, 4.466], [-3.774, -6.304, 5.305], [-6.292, -6.308, 5.315], [-3.773, -3.759, 5.307], [-1.25, -3.762, 5.313], [-6.304, -8.815, 5.362], [-3.778, -8.816, 5.361], [-1.262, -1.254, 5.367], [-3.775, -1.25, 5.37], [-3.772, -5.026, 6.14], [-6.292, -5.036, 6.146], [-3.781, -7.546, 6.24], [-6.295, -7.555, 6.25], [-3.782, -2.521, 6.255], [-6.302, -10.067, 6.273], [-3.798, -10.065, 6.267], [-1.249, -2.522, 6.259], [-2.517, -5.013, 6.978], [-5.02, -5.026, 6.984], [-2.531, -7.526, 7.142], [-5.03, -7.526, 7.141], [-5.046, -10.059, 7.159], [-2.541, -10.068, 7.161], [-2.521, -2.539, 7.155], [-5.029, -2.543, 7.179], [-2.508, -6.194, 7.939], [-5.011, -6.2, 7.964], [-2.496, -3.872, 7.986], [-5.02, -3.887, 7.989], [-2.551, -1.238, 8.065], [-5.054, -8.774, 8.094], [-2.545, -8.797, 8.086], [-5.054, -1.249, 8.09], [-6.254, -5.826, 8.745], [-1.234, -4.26, 8.776], [-3.743, -5.846, 8.796], [-3.748, -4.204, 8.811], [-3.812, -1.24, 8.93], [-1.295, -1.318, 8.938], [-6.333, -8.721, 8.959], [-3.803, -8.794, 8.99], [-2.205, -6.981, 9.922], [-1.362, -2.078, 10.165], [-4.817, -7.402, 10.365], [-1.819, -0.108, 10.428], [-3.564, -2.497, 10.554], [-3.645, -5.052, 10.624], [-7.08, -9.484, 10.859], [-6.113, -4.449, 10.967], [-0.942, -1.855, 12.302], [-2.25, -6.894, 12.316], [-3.44, -1.061, 12.494], [-4.756, -6.172, 12.54], [-4.713, -8.828, 12.871], [-3.467, -3.869, 12.965], [-6.019, -4.442, 14.107], [-7.276, -9.468, 14.078], [-5.972, -7.146, 14.445], [-4.701, -2.065, 14.424], [-3.492, -6.39, 14.806], [-2.211, -1.376, 14.812], [-3.429, -3.799, 15.975], [-4.689, -8.84, 15.952], [-2.19, -8.13, 16.293], [-0.917, -3.076, 16.312], [-5.955, -5.765, 16.648], [-4.676, -0.742, 16.639], [-3.48, -6.398, 17.826], [-2.21, -1.383, 17.866], [-3.46, -9.108, 18.164], [-2.207, -4.054, 18.209], [-5.979, -8.389, 18.5], [-4.729, -3.358, 18.542], [-5.94, -5.802, 19.677], [-4.662, -0.743, 19.671], [-2.164, -0.038, 20.062], [-3.475, -5.051, 20.066], [-3.425, -7.757, 20.319], [-2.157, -2.697, 20.453]]}, "structure_relaxed_in_r2scan": {"lattice_angstrom": [[-5.035, 0.0, 0.0], [-2.518, -10.071, 0.0], [-0.255, 1.419, 33.536]], "species": ["Ta", "Ta", "Co", "Co", "Ta", "Ta", "Ta", "Ta", "Co", "Ta", "Co", "C", "Ta", "C", "C", "C", "C", "C", "C", "C", "C", "C", "C", "C", "C", "C", "C", "C", "C", "C", "C", "C", "C", "C", "C", "C", "C", "C", "C", "C", "C", "C", "C", "C", "C", "C", "C", "C", "C", "C", "C", "C", "C", "C", "C", "C", "C", "C", "C", "C", "C", "C", "C", "C", "C", "C", "C", "C", "C", "C", "C", "C", "C", "C", "C", "C", "C", "C", "C", "C", "C", "C", "C", "C", "C", "C", "C", "C", "C", "C", "C", "C", "C", "C", "C", "C", "C", "C", "C", "C", "C", "C", "C", "C", "C", "C", "C", "C", "C", "C", "C", "C", "C", "C", "C", "C", "C", "C", "C", "C", "C", "C", "C", "C", "C", "C", "C", "C", "C", "C", "C", "C", "C", "C", "C", "C", "C", "C", "C", "C", "C", "C", "C", "C", "C", "C", "C", "C", "C", "C", "C", "C", "C", "C", "C", "C", "C", "C", "C", "C", "C", "C", "C", "C", "C", "C", "C", "C", "C", "C", "C", "C", "C", "Co", "C", "Ta", "Co", "Ta", "Co", "Ta", "Ta", "Ta", "Ta", "Co", "Co", "Ta", "Ta", "Ta", "Ta", "Co", "Co", "Ta", "Ta", "Ta", "Ta", "Co", "Co", "Ta", "Ta", "Ta", "Ta", "Co", "Co", "Ta", "Ta", "Ta", "Ta", "Co", "Co", "Ta", "Ta"], "cartesian_positions_angstrom": [[-5.897, -9.908, -12.024], [-4.588, -4.881, -11.819], [-3.422, -2.554, -11.705], [-4.611, -7.559, -11.486], [-2.1, -6.779, -11.315], [-0.797, -1.818, -11.341], [-3.461, -9.2, -10.042], [-1.853, -4.171, -9.898], [-6.127, -8.696, -9.77], [-3.341, -1.193, -9.589], [-4.049, -3.79, -9.499], [-1.26, -2.028, -9.336], [-4.9, -6.445, -9.261], [-3.783, -5.052, -8.038], [-6.296, -4.989, -8.012], [-3.766, -2.514, -8.02], [-1.26, -2.555, -8.017], [-6.304, -9.622, -7.95], [-3.774, -7.976, -7.929], [-3.794, -9.598, -7.924], [-6.281, -7.972, -7.927], [-2.53, -5.062, -7.189], [-5.04, -5.047, -7.153], [-2.523, -2.532, -7.158], [-5.026, -2.529, -7.177], [-2.514, -7.637, -7.127], [-2.529, -9.959, -7.124], [-5.035, -7.644, -7.08], [-5.036, -9.969, -7.114], [-2.517, -6.326, -6.284], [-5.037, -1.225, -6.296], [-2.515, -1.232, -6.28], [-5.041, -6.322, -6.249], [-2.517, -3.787, -6.246], [-5.031, -3.769, -6.24], [-2.517, -8.803, -6.133], [-5.042, -8.816, -6.113], [-1.259, -1.239, -5.382], [-6.299, -6.307, -5.359], [-3.776, -6.311, -5.365], [-3.774, -3.782, -5.355], [-3.776, -1.243, -5.377], [-1.26, -3.775, -5.359], [-3.774, -8.81, -5.281], [-6.301, -8.812, -5.278], [-3.778, -2.511, -4.468], [-1.256, -2.505, -4.468], [-3.773, -5.045, -4.463], [-1.262, -5.036, -4.463], [-6.295, -7.548, -4.434], [-3.777, -7.549, -4.433], [-3.778, -0.006, -4.438], [-1.258, -0.005, -4.44], [-5.036, -10.071, -3.561], [-5.036, -7.553, -3.561], [-5.036, -5.036, -3.561], [-2.518, -10.071, -3.561], [-2.518, -7.553, -3.561], [-2.518, -5.036, -3.561], [-2.518, -2.518, -3.561], [-5.036, -2.518, -3.561], [-5.036, -8.812, -2.67], [-5.036, -6.294, -2.67], [-5.036, -3.777, -2.67], [-2.518, -8.812, -2.67], [-2.518, -6.294, -2.67], [-2.518, -3.777, -2.67], [-2.518, -1.259, -2.67], [-5.036, -1.259, -2.67], [-1.259, -1.259, -1.78], [-3.777, -8.812, -1.78], [-3.777, -6.294, -1.78], [-3.777, -1.259, -1.78], [-6.294, -8.812, -1.78], [-6.294, -6.294, -1.78], [-1.259, -3.777, -1.78], [-3.777, -3.777, -1.78], [-3.777, -10.071, -0.89], [-3.777, -7.553, -0.89], [-3.777, -5.036, -0.89], [-3.777, 0.0, -0.89], [-6.294, -7.553, -0.89], [-6.294, -5.036, -0.89], [-1.259, -2.518, -0.89], [-3.777, -2.518, -0.89], [-5.036, -2.518, 0.0], [-2.518, -10.071, 0.0], [-2.518, -7.553, 0.0], [-2.518, -2.518, 0.0], [-5.036, -10.071, 0.0], [-5.036, -7.553, 0.0], [-5.036, -5.036, 0.0], [-2.518, -5.036, 0.0], [-5.036, -1.259, 0.89], [-2.518, -8.812, 0.89], [-2.518, -6.294, 0.89], [-2.518, -1.259, 0.89], [-5.036, -8.812, 0.89], [-5.036, -6.294, 0.89], [-5.036, -3.777, 0.89], [-2.518, -3.777, 0.89], [-3.777, -3.777, 1.78], [-3.777, -1.259, 1.78], [-6.294, -8.812, 1.78], [-1.259, -3.777, 1.78], [-1.259, -1.259, 1.78], [-3.777, -8.812, 1.78], [-3.777, -6.294, 1.78], [-6.294, -6.294, 1.78], [-3.777, -2.518, 2.67], [-6.294, -10.071, 2.67], [-6.294, -7.553, 2.67], [-1.259, -2.518, 2.67], [-3.777, -10.071, 2.67], [-3.777, -7.553, 2.67], [-3.777, -5.036, 2.67], [-1.259, -5.036, 2.67], [-2.518, -5.036, 3.561], [-2.518, -2.518, 3.561], [-5.036, -10.071, 3.561], [-5.036, -5.036, 3.561], [-5.036, -2.518, 3.561], [-2.518, -10.071, 3.561], [-2.518, -7.553, 3.561], [-5.036, -7.553, 3.561], [-5.034, -3.763, 4.434], [-5.032, -6.307, 4.434], [-2.514, -6.307, 4.432], [-2.513, -3.762, 4.436], [-2.525, -8.814, 4.465], [-5.04, -8.813, 4.468], [-2.519, -1.26, 4.472], [-5.039, -1.258, 4.469], [-3.771, -6.306, 5.308], [-6.291, -6.306, 5.314], [-3.774, -3.759, 5.31], [-1.252, -3.759, 5.317], [-6.303, -8.812, 5.368], [-3.783, -8.813, 5.37], [-1.261, -1.259, 5.377], [-3.781, -1.263, 5.373], [-3.765, -5.031, 6.134], [-6.281, -5.031, 6.143], [-3.784, -7.543, 6.25], [-6.298, -7.546, 6.259], [-3.774, -2.534, 6.268], [-6.304, -10.07, 6.279], [-3.785, -10.065, 6.283], [-1.258, -2.528, 6.272], [-2.509, -5.025, 6.976], [-5.007, -5.024, 6.977], [-2.534, -7.524, 7.153], [-5.036, -7.522, 7.159], [-5.052, -10.066, 7.175], [-2.53, -10.063, 7.181], [-2.517, -2.558, 7.171], [-5.03, -2.555, 7.179], [-2.508, -6.197, 7.945], [-5.01, -6.193, 7.952], [-2.494, -3.887, 7.986], [-5.015, -3.883, 7.991], [-2.532, -1.269, 8.071], [-5.068, -8.777, 8.108], [-2.556, -8.785, 8.107], [-5.041, -1.26, 8.098], [-6.25, -5.829, 8.73], [-1.229, -4.272, 8.772], [-3.746, -5.857, 8.798], [-3.748, -4.222, 8.818], [-3.786, -1.268, 8.94], [-1.271, -1.351, 8.938], [-6.342, -8.72, 8.988], [-3.818, -8.801, 8.991], [-2.04, -6.985, 9.986], [-1.33, -2.125, 10.162], [-4.682, -7.398, 10.407], [-1.83, -0.178, 10.425], [-3.54, -2.517, 10.553], [-3.615, -5.078, 10.659], [-7.039, -9.525, 10.885], [-6.098, -4.388, 10.972], [-0.92, -1.789, 12.304], [-2.199, -6.9, 12.314], [-3.414, -1.067, 12.577], [-4.728, -6.14, 12.595], [-4.673, -8.83, 12.904], [-3.453, -3.861, 12.957], [-6.02, -4.459, 14.145], [-7.278, -9.464, 14.116], [-5.996, -7.149, 14.48], [-4.762, -2.107, 14.455], [-3.514, -6.413, 14.828], [-2.264, -1.376, 14.827], [-3.503, -3.825, 15.996], [-4.758, -8.855, 15.979], [-2.256, -8.162, 16.332], [-0.996, -3.126, 16.335], [-6.012, -5.806, 16.68], [-4.758, -0.783, 16.65], [-3.568, -6.466, 17.855], [-2.316, -1.473, 17.864], [-3.554, -9.17, 18.182], [-2.289, -4.144, 18.229], [-6.086, -8.459, 18.528], [-4.823, -3.456, 18.567], [-6.067, -5.876, 19.734], [-4.807, -0.841, 19.653], [-2.308, -0.124, 20.031], [-3.574, -5.161, 20.106], [-3.559, -7.825, 20.354], [-2.248, -2.829, 20.446]]}}], "run_times": ["structure search with the learned potential PET-MAD, 2 runs (184 to 211 atoms): 1,648 to 1,684 s each on 16 vCPUs (AMD EPYC).", "r²SCAN relaxation in our DFT code, 2 runs (184 to 211 atoms): 524 to 702 s each on 16 vCPUs (AMD EPYC).", "r²SCAN single point in our DFT code (184 atoms): 714 s on 16 vCPUs (AMD EPYC).", "r²SCAN single point in our DFT code (211 atoms): 345 s on 16 vCPUs (Intel Xeon)."]}